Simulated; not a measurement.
{"material": "amorphous Hf₀.₇Ta₀.₃O₂.₁₅ on Ge", "family": "amorphous insulators on silicon, germanium and other cubic channels", "design": {"channel": "Ge", "host": "Hf", "guest": "Ta", "share": 0.3, "nitrogen": 0}, "what": "one periodic stack of amorphous Hf₀.₇Ta₀.₃O₂.₁₅ and Ge(001), with two interfaces", "formula": "Hf28Ta12Ge88O102", "method": "A stack is periodic, with two abrupt interfaces on Ge(001), and has no native oxide, interlayer, hydrogen or fixed charge. The insulator has just enough extra anions to take the electrons of the faces' cut bonds. The insulator was melted and quenched between the faces by the learned potential PET-MAD, with every mass set to 25 u, under restraints that keep the channel whole, its back bonds free of anions, the anions apart and the film unpolarised. Then r²SCAN relaxed it for up to about eight steps at one k-point, with the channel's inner planes held, and lined up the two sides by the potentials at their atoms. The insulator's edges are medians over 6 cells of the glass alone, which PET-MAD quenched and r²SCAN relaxed. They are from PBE0 with 1/ε∞ of exact exchange, in one snapshot of PET-MAD's zero-point and 300 K vibrations. The channel's edges are HSE06's at r²SCAN's lattice, with the valence edge raised as spin–orbit coupling raises r²SCAN's. The code is our DFT code, but for the channel's lattice and spin–orbit shift and the glass's ε∞, which are VASP's.", "check_against_measurements": {"summary": "This method failed its check, against internal photoemission from one group on 12 channels and photoemission from seven groups on silicon. Between channels, a change in the insulator's conduction edge over the channel's valence edge was 0.68 eV off (root mean square), where 0.5 was allowed and predicting no change gives 0.70. A change of insulator was 0.69 eV off for electrons, against 0.64, and 0.87 for holes, against 0.92. Without silica, both were about twice as far off as predicting no change. Against internal photoemission, the conduction edges of insulators other than silica lay 0.5 eV too low on silicon, on average, and 0.5 eV too high on germanium. Barriers for holes were 0.7 eV too high on average, and Al₂O₃'s and HfO₂'s on silicon 0.9 to 2.3 eV too high. Nine of the alloy channels weren't compared, SiGe among them. The channel's gap, which the barrier for electrons subtracts, is unchecked, as are the density, the permittivity and the bonds.", "properties": {}}, "caveats": ["The potential feels no long-range field, and it sets where the ions near the interface end up, and so the interface's dipole. Melting eight pairs again in r²SCAN moved their mean barriers by up to 0.7 eV, and the standard errors leave that out.", "A stack has a gap if r²SCAN gives it over 0.3 eV at its one k-point. The others are averaged in, and the mean is unsound if they are the majority.", "By our own rule, a cell is partly crystallised if its cations' strongest Bragg peak is over half a perfect crystal's. Glassy ones have 0.15 to 0.4 of it, and some lie between.", "The hybrid's gaps of these glasses can miss those of real films by about 2 eV either way. Silica's is 9.9 eV against a measured 8.9 (Afanas'ev and Stesmans, 2000)."], "against_photoemission": "This very pair wasn't compared. In the check's HfO₂ on Ge, the insulator's conduction edge over the channel's valence edge is 0.52 eV above one group's measured value, and the barrier for holes is within 0.1 eV of what follows from that group's gap of the insulator. This design may miss by another amount.", "this_stack": {"electron_barrier_ev": 1.883, "hole_barrier_ev": 3.254, "r2scan_gap_at_one_k_point_ev": 0.359}, "mean_of_all_stacks": {"electron_barrier_ev": 2.142, "hole_barrier_ev": 2.997, "percent_with_a_gap": 100.0}, "partly_crystallised": false, "strongest_bragg_peak_of_the_cations": 0.237, "mean_atom_of_the_channel_faces": {"bonds_to_insulator_anions": 2.062, "bonds_to_insulator_cations": 0.0, "bonds_along_the_face": 0.0, "share_with_under_four_bonds": 0.062}, "largest_force_left_ev_angstrom": 0.311, "quench_ps": 13.8, "structure_from_learned_potential": {"lattice_angstrom": [[11.361, 0.0, 0.0], [0.0, 11.361, 0.0], [0.0, 0.0, 31.939]], "sites_fractional": [["Ge", 0.0191, 0.0329, 0.4487], ["Ge", 0.2417, 0.2289, 0.4431], ["Ge", 0.0027, 0.5177, 0.4435], ["Ge", 0.2057, 0.7522, 0.4548], ["Ge", 0.5214, 0.0194, 0.4427], ["Ge", 0.7085, 0.2446, 0.4433], ["Ge", 0.5141, 0.5319, 0.4464], ["Ge", 0.7258, 0.7343, 0.4627], ["Ge", 0.1291, 0.3786, 0.403], ["Ge", 0.3752, 0.1181, 0.3982], ["Ge", 0.1105, 0.8806, 0.4023], ["Ge", 0.3663, 0.6459, 0.4073], ["Ge", 0.6074, 0.3833, 0.3981], ["Ge", 0.8699, 0.136, 0.405], ["Ge", 0.6374, 0.8722, 0.4045], ["Ge", 0.8569, 0.6356, 0.4027], ["Ge", 0.9997, 0.2539, 0.3582], ["Ge", 0.246, 0.994, 0.3565], ["Ge", 0.9939, 0.7477, 0.3572], ["Ge", 0.2546, 0.5074, 0.3592], ["Ge", 0.4941, 0.2488, 0.3548], ["Ge", 0.7555, 0.0013, 0.3585], ["Ge", 0.5014, 0.7556, 0.3591], ["Ge", 0.7486, 0.4996, 0.3566], ["Ge", 0.125, 0.125, 0.3112], ["Ge", 0.375, 0.375, 0.3112], ["Ge", 0.125, 0.625, 0.3112], ["Ge", 0.375, 0.875, 0.3112], ["Ge", 0.625, 0.125, 0.3112], ["Ge", 0.875, 0.375, 0.3112], ["Ge", 0.625, 0.625, 0.3112], ["Ge", 0.875, 0.875, 0.3112], ["Ge", 0.0, 0.0, 0.2668], ["Ge", 0.25, 0.25, 0.2668], ["Ge", 0.0, 0.5, 0.2668], ["Ge", 0.25, 0.75, 0.2668], ["Ge", 0.5, 0.0, 0.2668], ["Ge", 0.75, 0.25, 0.2668], ["Ge", 0.5, 0.5, 0.2668], ["Ge", 0.75, 0.75, 0.2668], ["Ge", 0.125, 0.375, 0.2223], ["Ge", 0.375, 0.125, 0.2223], ["Ge", 0.125, 0.875, 0.2223], ["Ge", 0.375, 0.625, 0.2223], ["Ge", 0.625, 0.375, 0.2223], ["Ge", 0.875, 0.125, 0.2223], ["Ge", 0.625, 0.875, 0.2223], ["Ge", 0.875, 0.625, 0.2223], ["Ge", 0.0, 0.25, 0.1779], ["Ge", 0.25, 0.0, 0.1779], ["Ge", 0.0, 0.75, 0.1779], ["Ge", 0.25, 0.5, 0.1779], ["Ge", 0.5, 0.25, 0.1779], ["Ge", 0.75, 0.0, 0.1779], ["Ge", 0.5, 0.75, 0.1779], ["Ge", 0.75, 0.5, 0.1779], ["Ge", 0.125, 0.125, 0.1334], ["Ge", 0.375, 0.375, 0.1334], ["Ge", 0.125, 0.625, 0.1334], ["Ge", 0.375, 0.875, 0.1334], ["Ge", 0.625, 0.125, 0.1334], ["Ge", 0.875, 0.375, 0.1334], ["Ge", 0.625, 0.625, 0.1334], ["Ge", 0.875, 0.875, 0.1334], ["Ge", 0.0071, 0.9958, 0.0902], ["Ge", 0.2508, 0.2528, 0.0848], ["Ge", 0.9918, 0.5043, 0.086], ["Ge", 0.2428, 0.7549, 0.0874], ["Ge", 0.4928, 0.0036, 0.0883], ["Ge", 0.7534, 0.2521, 0.0887], ["Ge", 0.5032, 0.4941, 0.0908], ["Ge", 0.7506, 0.7478, 0.0924], ["Ge", 0.1177, 0.3831, 0.0404], ["Ge", 0.3725, 0.1189, 0.0374], ["Ge", 0.1268, 0.8885, 0.0389], ["Ge", 0.3727, 0.6181, 0.0508], ["Ge", 0.62, 0.3681, 0.0439], ["Ge", 0.8856, 0.1239, 0.0493], ["Ge", 0.6294, 0.8739, 0.0519], ["Ge", 0.8563, 0.6313, 0.042], ["Ge", 0.0116, 0.2283, 0.9998], ["Ge", 0.2219, 0.0277, 0.9799], ["Ge", 0.9551, 0.7923, 0.0039], ["Ge", 0.2693, 0.4946, 0.999], ["Ge", 0.5458, 0.2107, 0.9964], ["Ge", 0.7554, 0.9985, 0.0104], ["Ge", 0.5036, 0.7455, 0.0116], ["Ge", 0.7003, 0.5236, 0.9969], ["O", 0.1594, 0.6632, 0.8875], ["O", 0.2308, 0.9135, 0.9395], ["O", 0.732, 0.336, 0.4874], ["O", 0.3976, 0.7585, 0.9026], ["Hf", 0.9829, 0.0672, 0.5557], ["O", 0.9881, 0.7707, 0.5601], ["O", 0.5339, 0.3044, 0.7516], ["Hf", 0.3958, 0.3642, 0.5296], ["O", 0.9459, 0.2435, 0.879], ["O", 0.3291, 0.363, 0.7142], ["O", 0.4447, 0.4908, 0.4938], ["O", 0.5644, 0.6266, 0.9735], ["Hf", 0.5229, 0.9073, 0.5422], ["O", 0.1613, 0.3875, 0.6414], ["O", 0.5392, 0.3164, 0.5593], ["Hf", 0.8411, 0.2718, 0.6416], ["Hf", 0.3726, 0.1894, 0.7424], ["O", 0.3161, 0.2659, 0.4895], ["O", 0.7121, 0.2385, 0.9074], ["O", 0.3392, 0.289, 0.7988], ["O", 0.1547, 0.0998, 0.8244], ["Hf", 0.8013, 0.7891, 0.5522], ["Hf", 0.8981, 0.8701, 0.8557], ["O", 0.9589, 0.4721, 0.4974], ["O", 0.9821, 0.1885, 0.7893], ["O", 0.184, 0.6725, 0.7125], ["Ta", 0.8401, 0.3519, 0.914], ["O", 0.4746, 0.3011, 0.6479], ["Ta", 0.8694, 0.1846, 0.7344], ["Hf", 0.2248, 0.8301, 0.877], ["O", 0.7787, 0.6346, 0.5811], ["Hf", 0.6626, 0.6359, 0.8282], ["O", 0.2136, 0.2578, 0.8765], ["Ta", 0.4575, 0.6119, 0.9216], ["O", 0.2778, 0.4111, 0.5739], ["O", 0.9757, 0.2547, 0.687], ["O", 0.6015, 0.9774, 0.823], ["O", 0.0673, 0.8873, 0.8674], ["O", 0.7677, 0.5294, 0.7906], ["O", 0.6118, 0.1353, 0.4635], ["O", 0.9115, 0.2862, 0.9637], ["Hf", 0.14, 0.3151, 0.7015], ["Ta", 0.7448, 0.5337, 0.6276], ["O", 0.8925, 0.2111, 0.5394], ["Hf", 0.6702, 0.3562, 0.7852], ["Ta", 0.2146, 0.2568, 0.6033], ["Hf", 0.712, 0.0173, 0.6061], ["O", 0.5921, 0.6141, 0.8863], ["O", 0.5424, 0.0538, 0.6352], ["O", 0.9592, 0.8677, 0.6589], ["O", 0.4562, 0.2196, 0.8742], ["Hf", 0.7239, 0.9232, 0.7806], ["O", 0.0313, 0.5196, 0.5822], ["Hf", 0.5881, 0.3552, 0.8802], ["Hf", 0.8446, 0.3672, 0.5308], ["O", 0.3472, 0.9727, 0.867], ["Hf", 0.3279, 0.1387, 0.8384], ["O", 0.9828, 0.9919, 0.4998], ["O", 0.6501, 0.2434, 0.8311], ["O", 0.3422, 0.1063, 0.9443], ["O", 0.0442, 0.6383, 0.7874], ["O", 0.3694, 0.8653, 0.5677], ["O", 0.6975, 0.2005, 0.6107], ["O", 0.7605, 0.0894, 0.7622], ["O", 0.6517, 0.8555, 0.5871], ["Hf", 0.2015, 0.8267, 0.5663], ["Ta", 0.014, 0.6277, 0.9101], ["O", 0.5727, 0.0065, 0.9128], ["O", 0.914, 0.9499, 0.8001], ["O", 0.4886, 0.5267, 0.7258], ["O", 0.3846, 0.0541, 0.7869], ["O", 0.8256, 0.4384, 0.6655], ["Ta", 0.1917, 0.7056, 0.7716], ["O", 0.5812, 0.0645, 0.5604], ["Hf", 0.953, 0.4885, 0.7783], ["O", 0.7106, 0.9347, 0.6664], ["O", 0.5179, 0.286, 0.9487], ["O", 0.7499, 0.4321, 0.8698], ["Ta", 0.0634, 0.249, 0.8404], ["O", 0.1268, 0.8633, 0.7668], ["Hf", 0.6634, 0.0833, 0.8696], ["O", 0.3446, 0.8058, 0.7405], ["O", 0.1977, 0.6442, 0.5521], ["O", 0.4591, 0.9535, 0.4866], ["Ta", 0.2717, 0.786, 0.6804], ["Ta", 0.5235, 0.2023, 0.6027], ["Hf", 0.0564, 0.0224, 0.6554], ["O", 0.5757, 0.903, 0.7439], ["O", 0.6627, 0.8167, 0.5089], ["O", 0.1299, 0.1365, 0.4631], ["O", 0.7921, 0.4002, 0.5898], ["O", 0.5482, 0.4598, 0.8186], ["O", 0.1071, 0.9708, 0.5926], ["Hf", 0.0629, 0.019, 0.7752], ["Ta", 0.8203, 0.8175, 0.6819], ["O", 0.1074, 0.1326, 0.9705], ["O", 0.1933, 0.9253, 0.6786], ["O", 0.1945, 0.1783, 0.7378], ["O", 0.535, 0.7261, 0.8038], ["O", 0.9752, 0.4696, 0.9114], ["O", 0.7766, 0.6694, 0.6641], ["Hf", 0.1925, 0.5485, 0.6066], ["O", 0.4171, 0.0693, 0.703], ["O", 0.2988, 0.3547, 0.977], ["O", 0.8393, 0.9629, 0.5664], ["O", 0.4279, 0.8165, 0.6627], ["O", 0.7593, 0.786, 0.824], ["O", 0.8526, 0.7067, 0.4975], ["O", 0.1749, 0.1645, 0.6509], ["O", 0.3569, 0.1878, 0.5837], ["O", 0.587, 0.5094, 0.6417], ["O", 0.2886, 0.5679, 0.7853], ["O", 0.7441, 0.4577, 0.9505], ["Hf", 0.4213, 0.9432, 0.9261], ["O", 0.0114, 0.7005, 0.9625], ["O", 0.1025, 0.6279, 0.469], ["O", 0.2857, 0.789, 0.8189], ["O", 0.4332, 0.4501, 0.9017], ["O", 0.639, 0.6049, 0.4669], ["O", 0.0394, 0.4039, 0.8229], ["O", 0.1989, 0.8274, 0.5028], ["O", 0.0592, 0.4344, 0.7346], ["Hf", 0.347, 0.2794, 0.9242], ["O", 0.3175, 0.5872, 0.957], ["Ta", 0.4502, 0.4555, 0.6752], ["O", 0.3391, 0.5448, 0.6496], ["O", 0.9182, 0.1072, 0.6224], ["Hf", 0.4047, 0.4455, 0.7757], ["Hf", 0.4379, 0.8676, 0.7896], ["O", 0.7593, 0.2021, 0.6902], ["O", 0.8963, 0.7014, 0.8818], ["O", 0.1052, 0.2084, 0.5671], ["O", 0.9811, 0.0491, 0.7185], ["O", 0.8344, 0.3373, 0.7589], ["O", 0.8144, 0.8147, 0.7383], ["O", 0.4487, 0.8558, 0.9793], ["Hf", 0.5213, 0.9477, 0.6848], ["O", 0.8096, 0.9998, 0.8792], ["Hf", 0.0271, 0.6243, 0.5323], ["O", 0.2071, 0.7279, 0.6263], ["O", 0.6609, 0.1055, 0.986], ["O", 0.85, 0.8951, 0.9812]]}, "structure_after_r2scan": {"lattice_angstrom": [[11.361, 0.0, 0.0], [0.0, 11.361, 0.0], [0.0, 0.0, 31.939]], "sites_fractional": [["Ge", 0.0186, 0.025, 0.4466], ["Ge", 0.2407, 0.2199, 0.441], ["Ge", 0.0117, 0.5108, 0.4399], ["Ge", 0.2129, 0.7453, 0.4485], ["Ge", 0.5255, 0.0168, 0.4377], ["Ge", 0.7129, 0.2389, 0.439], ["Ge", 0.5213, 0.529, 0.4428], ["Ge", 0.74, 0.7284, 0.4564], ["Ge", 0.1352, 0.3729, 0.4013], ["Ge", 0.3751, 0.115, 0.3963], ["Ge", 0.1123, 0.877, 0.4001], ["Ge", 0.3722, 0.6413, 0.405], ["Ge", 0.6118, 0.3801, 0.3961], ["Ge", 0.8731, 0.1306, 0.4033], ["Ge", 0.6429, 0.8698, 0.4024], ["Ge", 0.8648, 0.6269, 0.4012], ["Ge", 0.0006, 0.2522, 0.3571], ["Ge", 0.2455, 0.9929, 0.3547], ["Ge", 0.994, 0.7463, 0.3555], ["Ge", 0.2559, 0.5062, 0.3575], ["Ge", 0.4938, 0.248, 0.3536], ["Ge", 0.7556, 0.0009, 0.3564], ["Ge", 0.5032, 0.7564, 0.3574], ["Ge", 0.7494, 0.4986, 0.3548], ["Ge", 0.125, 0.125, 0.3112], ["Ge", 0.375, 0.375, 0.3112], ["Ge", 0.125, 0.625, 0.3112], ["Ge", 0.375, 0.875, 0.3112], ["Ge", 0.625, 0.125, 0.3112], ["Ge", 0.875, 0.375, 0.3112], ["Ge", 0.625, 0.625, 0.3112], ["Ge", 0.875, 0.875, 0.3112], ["Ge", 0.0, 0.0, 0.2668], ["Ge", 0.25, 0.25, 0.2668], ["Ge", 0.0, 0.5, 0.2668], ["Ge", 0.25, 0.75, 0.2668], ["Ge", 0.5, 0.0, 0.2668], ["Ge", 0.75, 0.25, 0.2668], ["Ge", 0.5, 0.5, 0.2668], ["Ge", 0.75, 0.75, 0.2668], ["Ge", 0.125, 0.375, 0.2223], ["Ge", 0.375, 0.125, 0.2223], ["Ge", 0.125, 0.875, 0.2223], ["Ge", 0.375, 0.625, 0.2223], ["Ge", 0.625, 0.375, 0.2223], ["Ge", 0.875, 0.125, 0.2223], ["Ge", 0.625, 0.875, 0.2223], ["Ge", 0.875, 0.625, 0.2223], ["Ge", 0.0, 0.25, 0.1779], ["Ge", 0.25, 0.0, 0.1779], ["Ge", 0.0, 0.75, 0.1779], ["Ge", 0.25, 0.5, 0.1779], ["Ge", 0.5, 0.25, 0.1779], ["Ge", 0.75, 0.0, 0.1779], ["Ge", 0.5, 0.75, 0.1779], ["Ge", 0.75, 0.5, 0.1779], ["Ge", 0.125, 0.125, 0.1334], ["Ge", 0.375, 0.375, 0.1334], ["Ge", 0.125, 0.625, 0.1334], ["Ge", 0.375, 0.875, 0.1334], ["Ge", 0.625, 0.125, 0.1334], ["Ge", 0.875, 0.375, 0.1334], ["Ge", 0.625, 0.625, 0.1334], ["Ge", 0.875, 0.875, 0.1334], ["Ge", 0.0093, 0.9959, 0.0897], ["Ge", 0.2537, 0.2515, 0.0841], ["Ge", 0.9987, 0.4991, 0.0876], ["Ge", 0.2453, 0.7527, 0.0866], ["Ge", 0.4934, 1.0, 0.0879], ["Ge", 0.756, 0.2486, 0.0901], ["Ge", 0.5026, 0.496, 0.0891], ["Ge", 0.7486, 0.7476, 0.0923], ["Ge", 0.1197, 0.3809, 0.0388], ["Ge", 0.3697, 0.1111, 0.0364], ["Ge", 0.1311, 0.8893, 0.0378], ["Ge", 0.3733, 0.6193, 0.0459], ["Ge", 0.6212, 0.3586, 0.0445], ["Ge", 0.886, 0.1231, 0.0485], ["Ge", 0.6268, 0.8689, 0.049], ["Ge", 0.869, 0.6318, 0.0457], ["Ge", 0.0096, 0.2284, 0.998], ["Ge", 0.2179, 0.028, 0.9764], ["Ge", 0.9616, 0.7901, 0.0058], ["Ge", 0.2655, 0.4956, 0.9946], ["Ge", 0.5475, 0.196, 0.9993], ["Ge", 0.7595, 0.9924, 0.0103], ["Ge", 0.4934, 0.7551, 0.0055], ["Ge", 0.7486, 0.4911, 0.0065], ["O", 0.1512, 0.685, 0.8826], ["O", 0.2166, 0.9206, 0.9324], ["O", 0.7432, 0.3298, 0.4825], ["O", 0.3879, 0.7683, 0.8984], ["Hf", 0.0034, 0.0587, 0.5534], ["O", 0.0064, 0.7672, 0.5537], ["O", 0.545, 0.3026, 0.7421], ["Hf", 0.414, 0.3482, 0.5246], ["O", 0.9517, 0.2581, 0.8767], ["O", 0.3452, 0.3724, 0.7076], ["O", 0.4563, 0.4775, 0.4895], ["O", 0.537, 0.6551, 0.9622], ["Hf", 0.5381, 0.8968, 0.5349], ["O", 0.1781, 0.3872, 0.6341], ["O", 0.5658, 0.3067, 0.5524], ["Hf", 0.8629, 0.2622, 0.6358], ["Hf", 0.387, 0.1905, 0.7361], ["O", 0.3238, 0.2558, 0.4856], ["O", 0.7083, 0.2635, 0.9027], ["O", 0.3554, 0.2942, 0.7928], ["O", 0.167, 0.1098, 0.8202], ["Hf", 0.8217, 0.7862, 0.5461], ["Hf", 0.8854, 0.8818, 0.8591], ["O", 0.9698, 0.4636, 0.4934], ["O", 0.9822, 0.1821, 0.7912], ["O", 0.1878, 0.675, 0.7061], ["Ta", 0.846, 0.363, 0.9117], ["O", 0.499, 0.3016, 0.6416], ["Ta", 0.8829, 0.1778, 0.7336], ["Hf", 0.219, 0.8474, 0.8707], ["O", 0.8064, 0.6283, 0.5751], ["Hf", 0.6636, 0.638, 0.8229], ["O", 0.2246, 0.2634, 0.8719], ["Ta", 0.4421, 0.6183, 0.9163], ["O", 0.2966, 0.4078, 0.5668], ["O", 0.0033, 0.2305, 0.6839], ["O", 0.6115, 0.9974, 0.8213], ["O", 0.064, 0.91, 0.8503], ["O", 0.7736, 0.5323, 0.7849], ["O", 0.6117, 0.1345, 0.4594], ["O", 0.9131, 0.2876, 0.9602], ["Hf", 0.1582, 0.3238, 0.6945], ["Ta", 0.7814, 0.5308, 0.6233], ["O", 0.91, 0.2052, 0.5349], ["Hf", 0.6787, 0.362, 0.7754], ["Ta", 0.2337, 0.2542, 0.5965], ["Hf", 0.7161, 0.9997, 0.6012], ["O", 0.5728, 0.6024, 0.8764], ["O", 0.5519, 0.0503, 0.6304], ["O", 0.9659, 0.8953, 0.6601], ["O", 0.4733, 0.2224, 0.8703], ["Hf", 0.7187, 0.9235, 0.7793], ["O", 0.0477, 0.5175, 0.579], ["Hf", 0.5931, 0.384, 0.8698], ["Hf", 0.8553, 0.3573, 0.5262], ["O", 0.3469, 0.9825, 0.8624], ["Hf", 0.3398, 0.1511, 0.8336], ["O", 0.9815, 0.9795, 0.4971], ["O", 0.6638, 0.2635, 0.8246], ["O", 0.3368, 0.1048, 0.9426], ["O", 0.0509, 0.6368, 0.7805], ["O", 0.3885, 0.8496, 0.5607], ["O", 0.7193, 0.1859, 0.6063], ["O", 0.7646, 0.0862, 0.7561], ["O", 0.6653, 0.8413, 0.5799], ["Hf", 0.2176, 0.8219, 0.5588], ["Ta", 0.0204, 0.6379, 0.9124], ["O", 0.569, 0.0108, 0.9096], ["O", 0.8922, 0.95, 0.8012], ["O", 0.5097, 0.5287, 0.7202], ["O", 0.3917, 0.0585, 0.782], ["O", 0.8694, 0.4312, 0.6583], ["Ta", 0.1958, 0.709, 0.765], ["O", 0.5947, 0.0536, 0.5555], ["Hf", 0.9609, 0.4876, 0.7716], ["O", 0.713, 0.916, 0.661], ["O", 0.5156, 0.269, 0.9527], ["O", 0.7558, 0.4593, 0.8701], ["Ta", 0.0716, 0.255, 0.8381], ["O", 0.1237, 0.8622, 0.7618], ["Hf", 0.6578, 0.103, 0.8694], ["O", 0.3445, 0.8078, 0.7356], ["O", 0.2115, 0.6364, 0.5449], ["O", 0.4669, 0.947, 0.4817], ["Ta", 0.2748, 0.7893, 0.6734], ["Ta", 0.5463, 0.1991, 0.597], ["Hf", 0.068, 0.0491, 0.6638], ["O", 0.5736, 0.9117, 0.7404], ["O", 0.6849, 0.819, 0.5017], ["O", 0.126, 0.1319, 0.4613], ["O", 0.8068, 0.3915, 0.5858], ["O", 0.5554, 0.4663, 0.8092], ["O", 0.1337, 0.9652, 0.5809], ["Hf", 0.054, 0.0017, 0.7864], ["Ta", 0.8365, 0.8177, 0.68], ["O", 0.1008, 0.1306, 0.9687], ["O", 0.2016, 0.9306, 0.6729], ["O", 0.2129, 0.191, 0.7292], ["O", 0.5465, 0.7418, 0.7979], ["O", 0.9805, 0.4803, 0.9075], ["O", 0.8234, 0.6658, 0.6592], ["Hf", 0.2124, 0.5451, 0.5994], ["O", 0.4234, 0.0688, 0.6967], ["O", 0.2934, 0.3564, 0.9723], ["O", 0.8587, 0.9551, 0.5684], ["O", 0.433, 0.8158, 0.6584], ["O", 0.7597, 0.7871, 0.8274], ["O", 0.868, 0.7002, 0.4921], ["O", 0.2008, 0.1659, 0.645], ["O", 0.3799, 0.1904, 0.5765], ["O", 0.6239, 0.5078, 0.64], ["O", 0.2984, 0.5744, 0.7787], ["O", 0.7691, 0.4706, 0.9539], ["Hf", 0.4173, 0.9499, 0.9224], ["O", 0.0292, 0.6936, 0.9671], ["O", 0.1113, 0.6221, 0.4638], ["O", 0.2865, 0.7955, 0.8139], ["O", 0.4379, 0.4426, 0.901], ["O", 0.6409, 0.6082, 0.4639], ["O", 0.0508, 0.404, 0.8158], ["O", 0.2144, 0.8238, 0.4953], ["O", 0.0654, 0.4351, 0.7274], ["Hf", 0.3622, 0.2811, 0.923], ["O", 0.2999, 0.5838, 0.949], ["Ta", 0.4781, 0.4561, 0.6685], ["O", 0.368, 0.5399, 0.6406], ["O", 0.9575, 0.1145, 0.6175], ["Hf", 0.41, 0.4512, 0.7662], ["Hf", 0.4332, 0.8737, 0.7834], ["O", 0.7838, 0.1999, 0.6859], ["O", 0.9012, 0.7277, 0.892], ["O", 0.126, 0.2052, 0.5601], ["O", 0.9954, 0.0443, 0.7252], ["O", 0.8474, 0.3363, 0.7544], ["O", 0.8112, 0.8167, 0.736], ["O", 0.4313, 0.8742, 0.9786], ["Hf", 0.5279, 0.9455, 0.68], ["O", 0.8056, 0.0182, 0.8809], ["Hf", 0.0386, 0.6168, 0.5279], ["O", 0.2199, 0.7245, 0.6201], ["O", 0.6656, 0.0981, 0.9847], ["O", 0.8566, 0.8894, 0.9814]]}, "definitions": "The barrier for holes is the channel's valence edge less the insulator's, and that for electrons is the insulator's conduction edge less the channel's. By our own rule, the glass's valence edge passes over one filled level for every 20 anions, which in oxides usually puts it 0.2 to 0.7 eV under the highest, and with nitrogen can put it further. Its conduction edge passes over up to as many empty levels that are spread over fewer than ten atoms.", "run_times": ["r²SCAN and HSE06 on the channel's crystal in our DFT code (8 atoms): 44 s on 16 vCPUs (Intel Xeon).", "melt, quench and vibrations of the glass with PET-MAD, 6 runs (104 atoms): 1,465 to 3,469 s each on 4 vCPUs (AMD EPYC, Intel Xeon).", "r²SCAN relaxation of the glass in our DFT code, 6 runs (104 atoms): 164 to 480 s each on 16 vCPUs (AMD EPYC).", "levels of the glass in our DFT code, once with HSE06 and twice with dielectric-dependent PBE0, 6 runs (104 atoms): 425 to 805 s each on 16 vCPUs (AMD EPYC, Intel Xeon).", "melt and quench of the insulator on the channel with PET-MAD, 10 runs (230 atoms): 439 to 1,492 s each on 16 vCPUs (AMD EPYC, Intel Xeon).", "r²SCAN relaxation of the stack in our DFT code, 10 runs (230 atoms): 470 to 697 s each on 16 vCPUs (AMD EPYC, Intel Xeon)."]}